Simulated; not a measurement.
{"formula": "BaSr2Zn", "space_group": "P4mm", "property": "plasma frequency and Fermi velocity", "method": {"name": "r²SCAN", "program": "The DFT code and BoltzTraP2 26.3.1", "known_error": "In our tests on 28 metals, its plasma frequencies missed the measured ones by 13% in the median and were mostly too high, most of all in the magnets Fe and FeSn, at 1.7 and 2.6 times the measured."}, "notes": ["BoltzTraP2 interpolated the bands from 126 irreducible k-points. The sums over the Fermi surface are at 300 K, without spin–orbit coupling. The plasma frequency is Drude's, unscreened. All electrons are taken to have one mean free path λ, which isn't calculated. Correlations that make electrons heavier are left out.", "These are the figures of the magnetic order that is given, and can change much with that order."], "structure": {"cell": {"a": 4.089, "c": 10.634}, "sites": [["Ba", "1a", 0, 0, 0], ["Sr", "1a", 0, 0, 0.354], ["Sr", "1b", 0.5, 0.5, 0.6651], ["Zn", "1b", 0.5, 0.5, 0.1895]], "relaxed_in": "r²SCAN", "starting_structure": "a calculated one from the Alexandria database"}, "values": {"plasma_frequency_eV": 2.57, "rms_fermi_velocity_1e5_m_per_s": 4.06, "resistivity_times_mean_free_path_1e-16_ohm_m2": 31.8, "lowest_plasma_frequency_eV": 2.21, "highest_plasma_frequency_eV": 2.73, "resistivity_times_mean_free_path_along_best_axis_1e-16_ohm_m2": 28.1, "resistivity_times_mean_free_path_along_worst_axis_1e-16_ohm_m2": 43.4, "spin_polarisation_of_current_percent": -3}, "ground_state": {"method": "r²SCAN", "program": "dft", "energy_above_hull_meV_per_atom": null, "magnetic_order": "ferrimagnetic", "kind_of_order_is_decided_in_this_method": false}, "notes_on_the_results": {"notes": ["The plasma frequency is 2.73 eV in the ab plane and 2.21 along c, with a root mean square of 2.57.", "The resistivity times λ is 28.1 × 10⁻¹⁶ Ω m² in the ab plane and 43.4 along c, with a harmonic mean of 31.8.", "The mean plasma frequency is 1.79 eV for the majority spin and 1.85 eV for the minority spin, which add in squares. In these sums the two spins have 0.31 and 0.38 states per eV and atom, with root-mean-square velocities of 4.22 and 3.93 × 10⁵ m/s. With one relaxation time, the current's spin polarisation is 3%, in favour of the minority spin.", "The remaining notes are on the crystal's structure and ground state.", "The magnetic order is undecided, since the lowest states are too close to rank with confidence. The spin density's absolute value adds up to 1.19 μB per formula unit, and the moments within atomic spheres, without their signs, to 0.04. Before it's relaxed, this state lies 8.9 meV per atom below the one without spin. DFT often gives a metal weak moments that the real one lacks, so this one's may not be real.", "The energy above the hull has no value, since the competing phases weren't searched for spins that no one atom holds, which could lower them too."]}, "run_times": {"this_property": ["r²SCAN single point with band energies, 3 runs (4 atoms, 1,152 k-points, spin-polarised): from 3.9 min (bands at 50 k-points) to 5.7 min (bands at 320 k-points) on 4 vCPUs (Intel Xeon), summing to 14 min.", "BoltzTraP2, band interpolation and Boltzmann transport, 2 runs (4 atoms, 8 bands): 4 s (50 irreducible k-points) and 4 s (126 irreducible k-points) on 4 vCPUs (AMD EPYC).", "Together these used 58 vCPU-minutes."]}}